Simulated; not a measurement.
{"formula": "K2Na2NpO4", "space_group": "C2/m", "property": "band gap", "method": {"name": "HSE06, without phonons or spin–orbit coupling", "program": "dft", "known_error": "We have no test on such magnets, and in our tests on four magnetic dioxides of actinides HSE06 missed the measured gap by 0.3 eV on average."}, "notes": ["Whether the gap is direct is judged in the zone of the magnetic cell, which is twice as large as the crystal's primitive cell and folds its bands.", "HSE06 with spin–orbit coupling isn't set up here for magnets.", "Spin–orbit coupling, which is left out, splits a partly filled f shell, and may change this gap markedly.", "The remaining notes are on the crystal's structure and ground state.", "A partly filled 5f shell has several states in r²SCAN, and a calculation can end in one that is up to 0.1 eV per atom above the lowest, with another gap and another ranking of the magnetic orders.", "The ground state's moments on neptunium are the spins alone, without the orbital moments that spin–orbit coupling brings. The real moments on neptunium, and their order, may be quite different, or they may vanish.", "r²SCAN puts the filled 5f levels of neptunium too high and the empty ones too low, so the real gap may be much wider than r²SCAN's, as it was by 1.5 to 2 eV in our tests of three dioxides.", "The ground state's two gaps alone don't show whether spin–orbit coupling has inverted the bands.", "r²SCAN can choose the wrong magnetic order, or give one to a crystal that really has none."], "caution": "The crystal's structure or ground state is in some doubt; see the notes after the results.", "structure": {"cell": {"a": 12.563, "b": 3.629, "c": 8.761, "beta": 127.15}, "sites": [["K", "4i", 0.1819, 0, 0.7927], ["Na", "4i", 0.3539, 0, 0.6133], ["Np", "2a", 0, 0, 0], ["O", "4i", 0.1969, 0, 0.2824], ["O", "4i", 0.4374, 0, 0.0998]], "relaxed_in": "r²SCAN", "starting_structure": "a calculated one from the Alexandria database"}, "values": {"band_gap_eV": 1.9, "gap_type": "indirect, but nearly direct", "least_direct_gap_eV": 1.92, "band_gap_with_spin_orbit_eV": null}, "ground_state": {"method": "r²SCAN", "program": "dft", "energy_above_hull_meV_per_atom": 41, "band_gap_eV": 0.4, "band_gap_with_spin_orbit_eV": 0.2, "magnetic_order": "antiferromagnetic"}, "notes_on_the_results": {"notes": ["The remaining notes are on the crystal's structure and ground state.", "Against the structure on which the magnetic orders were first compared, the lowest one's relaxation strains the crystal by up to 1.6% and shifts atoms by up to 0.13 Å."]}, "run_times": {"this_property": ["HSE06 single point with band energies, with its SCF unconverged, 2 runs (18 atoms, 36 k-points, bands at 6 k-points, spin-polarised): 1.9 to 3.2 min each on 16 vCPUs (Intel Xeon).", "PBEsol+U single point, 2 runs (18 atoms, 8 k-points, spin-polarised): 12 s to 3.5 min each on 4 vCPUs (Intel Xeon).", "PBEsol+U search for the lowest filling of the orbitals (18 atoms, 8 k-points, spin-polarised, light settings): 4.9 min on 4 vCPUs (Intel Xeon).", "HSE06 single point with band energies (18 atoms, 36 k-points, bands at 6 k-points, spin-polarised): 18 min on 16 vCPUs (Intel Xeon).", "Together these used 6.8 vCPU-hours."]}}